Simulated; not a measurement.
{"material": "amorphous Ta₃₈Ni₂₆B₂₂W₁₄", "family": "amorphous metals", "design": {"base": "Ta", "second": "Ni", "second_percent": 26, "third": "B", "third_percent": 22, "fourth": "W", "fourth_percent": 14}, "nominal_atomic_percent": {"B": 22.0, "Ni": 26.0, "Ta": 38.0, "W": 14.0}, "method": "One cell of this glass, which learned potentials quenched from the melt and DFT then relaxed. One cell's values scatter about the glass's. So fast a quench leaves more disorder than a real glass has, and the composition may really crystallise or unmix. VASP then calculated the cells in r²SCAN at one k-point, without spin. A cell counts as relaxed if no force is over 0.15 eV/Å. A learned potential proposes how the ions follow a strain, and directions in which it slides are pinned. That can leave one cell's modulus a fifth too high. The moduli are Voigt's averages, an upper bound. Neighbours are counted within the mean of their solid-angle shells (but within 0.4 Å of the sum of their covalent radii for a pair of B or P with B, Si, P or Ge), and their means are over the atoms. The mean bond length is over all those pairs. The check against measurements used each kind of bond's median instead, and not this mean. The formation energy is from the elements' crystals and molecules, whose runs had their own cutoff and k-meshes, with no correction.", "check_against_measurements": {"summary": "Against measurements on amorphous metals, this method's mean error, and its root-mean-square error in a change, were: density 3% high and 9% (31 cases); Young's modulus 9% low and 17% (58 cases, and 2 with no value). Over amorphous materials of all sorts, they were 1% high and 2% for 50 bond lengths, and 1% high and 13% for 53 coordination numbers. No formation energy or thermal conductivity was compared. Magnetisations were compared almost only for alloys rich in Fe, Co and Ni. The spins start parallel, so a dilute alloy can keep a moment here and really be no ferromagnet, as Co₄₅Y₅₅ did, with 0.12 T.", "properties": {"density": {"bar": "missed, with an error in a change of 9%, against a bar of 5.5% and 80% for predicting no change", "least_change_taken_as_resolved": "10%"}, "Young's modulus": {"bar": "missed, with an error in a change of 17% (20% among films), against a bar of 11% and 81% for predicting no change", "least_change_taken_as_resolved": "22%"}}}, "atoms_in_the_cell": {"B": 22, "Ni": 26, "Ta": 38, "W": 14}, "density_g_per_cm3": 13.998, "youngs_modulus_gpa": null, "mean_coordination": 11.62, "mean_bond_length_angstrom": 2.684, "formation_energy_ev_per_atom": -0.128, "bulk_modulus_gpa": null, "shear_modulus_gpa": null, "failures": [], "structure_from_the_learned_potential": {"cubic_cell_side_angstrom": 11.012, "positions_angstrom": {"B": [[1.298, 9.687, 8.293], [3.136, 10.963, 4.63], [5.756, 10.68, 6.719], [5.859, 0.529, 3.078], [10.007, 4.388, 10.649], [6.221, 3.353, 4.028], [9.965, 4.469, 6.078], [2.858, 10.176, 9.043], [4.729, 0.918, 0.192], [2.685, 3.598, 4.199], [5.676, 3.27, 5.626], [4.239, 8.869, 1.528], [10.196, 7.141, 3.111], [2.564, 8.847, 1.118], [6.927, 3.61, 10.156], [4.204, 3.989, 7.856], [3.135, 5.347, 7.215], [2.585, 3.351, 10.502], [9.484, 8.424, 2.288], [1.186, 0.91, 1.301], [1.722, 10.035, 5.118], [3.962, 8.163, 5.802]], "Ni": [[5.649, 8.656, 7.145], [3.662, 10.024, 10.89], [10.093, 9.089, 7.097], [7.427, 8.079, 0.315], [10.954, 4.429, 1.483], [1.265, 9.876, 2.202], [7.832, 1.017, 1.864], [0.827, 3.327, 3.718], [9.665, 8.705, 0.018], [3.791, 4.032, 5.871], [5.955, 6.496, 8.503], [8.202, 2.826, 3.493], [1.977, 0.829, 8.442], [10.975, 2.012, 7.751], [3.788, 4.338, 0.743], [9.285, 0.525, 3.887], [6.674, 1.593, 10.732], [3.715, 7.236, 7.571], [3.007, 6.319, 5.242], [0.654, 10.843, 6.557], [0.73, 6.89, 4.317], [7.499, 6.776, 6.775], [1.476, 6.059, 8.118], [8.731, 2.79, 7.174], [9.298, 0.337, 6.43], [2.794, 1.272, 10.759]], "Ta": [[10.143, 10.885, 8.811], [4.706, 2.76, 9.721], [6.961, 1.281, 5.114], [6.474, 3.985, 7.875], [2.844, 8.431, 3.662], [10.207, 2.353, 5.279], [1.131, 10.229, 10.622], [5.652, 2.538, 1.855], [5.23, 9.879, 4.572], [10.264, 2.2, 2.159], [5.13, 10.74, 9.095], [10.091, 10.577, 1.531], [7.949, 10.539, 10.524], [1.44, 8.079, 6.459], [4.459, 4.914, 3.226], [8.844, 2.481, 9.669], [0.652, 7.596, 1.395], [6.065, 5.403, 0.306], [10.451, 4.533, 8.345], [7.732, 9.792, 3.078], [5.293, 8.06, 10.277], [3.518, 0.164, 2.199], [0.488, 2.344, 10.471], [4.554, 1.735, 7.026], [7.887, 8.436, 8.654], [1.299, 5.258, 10.651], [5.54, 6.591, 5.328], [9.025, 6.322, 1.158], [8.211, 7.241, 4.148], [7.772, 4.47, 5.519], [10.572, 9.245, 4.345], [7.351, 0.801, 7.965], [10.756, 7.705, 9.165], [5.915, 7.529, 2.357], [2.432, 7.936, 9.719], [7.838, 9.404, 5.971], [1.147, 0.75, 3.695], [9.953, 4.953, 3.774]], "W": [[2.401, 2.786, 1.891], [1.978, 1.964, 5.969], [8.217, 5.506, 9.584], [3.312, 10.091, 6.787], [3.491, 6.761, 1.114], [8.258, 3.632, 0.98], [1.912, 5.409, 2.814], [2.144, 3.453, 8.227], [3.803, 5.508, 9.475], [1.134, 4.7, 5.851], [5.882, 10.348, 1.183], [9.94, 6.626, 6.437], [7.108, 5.067, 2.876], [4.276, 2.007, 4.178]]}}, "structure_relaxed_by_dft": {"cubic_cell_side_angstrom": 10.998, "positions_angstrom": {"B": [[1.296, 9.669, 8.291], [3.116, 10.87, 4.519], [5.742, 10.676, 6.62], [5.861, 0.524, 3.064], [9.96, 4.397, 10.628], [6.199, 3.33, 4.028], [9.917, 4.48, 6.104], [2.864, 10.13, 8.998], [4.733, 0.877, 0.163], [2.673, 3.61, 4.202], [5.643, 3.177, 5.614], [4.264, 8.83, 1.477], [10.214, 7.129, 3.14], [2.57, 8.852, 1.126], [6.892, 3.598, 10.21], [4.216, 3.988, 7.826], [3.159, 5.328, 7.185], [2.546, 3.352, 10.498], [9.553, 8.432, 2.326], [1.183, 0.94, 1.327], [1.706, 9.979, 5.045], [3.953, 8.15, 5.808]], "Ni": [[5.644, 8.676, 7.192], [3.668, 10.011, 10.833], [10.061, 9.082, 7.053], [7.383, 8.082, 0.204], [10.908, 4.487, 1.511], [1.337, 9.844, 2.323], [7.851, 1.047, 1.873], [0.823, 3.355, 3.69], [9.645, 8.719, 0.094], [3.809, 4.024, 5.847], [5.93, 6.42, 8.502], [8.173, 2.831, 3.487], [1.944, 0.82, 8.458], [10.952, 2.019, 7.746], [3.81, 4.312, 0.75], [9.281, 0.54, 3.88], [6.643, 1.582, 10.691], [3.722, 7.225, 7.569], [3.008, 6.29, 5.258], [0.672, 10.821, 6.527], [0.715, 6.93, 4.349], [7.458, 6.801, 6.804], [1.521, 6.044, 8.122], [8.722, 2.79, 7.16], [9.324, 0.348, 6.384], [2.803, 1.289, 10.802]], "Ta": [[10.196, 10.857, 8.756], [4.66, 2.757, 9.714], [6.943, 1.245, 5.055], [6.486, 3.823, 7.906], [2.872, 8.35, 3.67], [10.173, 2.39, 5.256], [1.153, 10.25, 10.641], [5.659, 2.525, 1.816], [5.272, 9.792, 4.502], [10.255, 2.212, 2.135], [5.118, 10.696, 9.022], [10.16, 10.569, 1.598], [8.018, 10.558, 10.55], [1.447, 8.079, 6.512], [4.467, 4.876, 3.261], [8.8, 2.47, 9.645], [0.674, 7.597, 1.432], [6.066, 5.403, 0.336], [10.455, 4.559, 8.333], [7.761, 9.759, 2.996], [5.202, 8.002, 10.237], [3.518, 0.177, 2.168], [0.472, 2.396, 10.446], [4.522, 1.724, 7.03], [7.902, 8.45, 8.666], [1.26, 5.298, 10.656], [5.544, 6.635, 5.311], [8.967, 6.398, 1.08], [8.229, 7.234, 4.167], [7.701, 4.475, 5.539], [10.559, 9.275, 4.348], [7.401, 0.645, 7.923], [10.77, 7.775, 9.184], [5.903, 7.503, 2.357], [2.384, 7.905, 9.753], [7.793, 9.401, 5.95], [1.124, 0.81, 3.717], [9.914, 4.952, 3.804]], "W": [[2.378, 2.813, 1.893], [1.982, 1.982, 5.976], [8.17, 5.476, 9.525], [3.312, 10.096, 6.701], [3.484, 6.736, 1.111], [8.273, 3.635, 0.981], [1.912, 5.473, 2.817], [2.134, 3.441, 8.237], [3.76, 5.487, 9.46], [1.104, 4.696, 5.845], [5.883, 10.342, 1.17], [9.836, 6.629, 6.466], [7.119, 5.065, 2.893], [4.241, 1.98, 4.163]]}}, "notes_on_the_results": {"why_null": "Values of youngs_modulus_gpa, bulk_modulus_gpa and shear_modulus_gpa that aren't known to be sound are left out."}, "run_times": ["melt and quench on the learned potential PET-MAD-S 1.6, 6 runs (100 atoms): 3,791 to 5,206 s each on 4 vCPUs (Intel Xeon).", "r²SCAN relaxation in VASP, 6 runs (100 atoms): 606 to 3,082 s each on 16 vCPUs (AMD EPYC, Intel Xeon).", "r²SCAN elastic constants in VASP, 6 runs (100 atoms): 1,368 to 2,023 s each on 16 vCPUs (AMD EPYC, Intel Xeon)."]}